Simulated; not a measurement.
{"formula": "Ca2Ir2ZnIn3", "space_group": "Cm", "property": "plasma frequency and Fermi velocity", "method": {"name": "r²SCAN", "program": "The DFT code and BoltzTraP2 26.3.1", "known_error": "In our tests on 28 metals, its plasma frequencies missed the measured ones by 13% in the median and were mostly too high, most of all in the magnets Fe and FeSn, at 1.7 and 2.6 times the measured."}, "notes": ["BoltzTraP2 interpolated the bands from 896 irreducible k-points. The sums over the Fermi surface are at 300 K, without spin–orbit coupling. The plasma frequency is Drude's, unscreened. All electrons are taken to have one mean free path λ, which isn't calculated. Correlations that make electrons heavier are left out."], "structure": {"cell": {"a": 10.454, "b": 4.206, "c": 7.843, "beta": 90.14}, "sites": [["Ca", "2a", 0, 0, 0], ["Ca", "2a", 0.1296, 0, 0.5238], ["Ir", "2a", 0.2791, 0, 1.001], ["Ir", "2a", 0.8427, 0, 0.511], ["Zn", "2a", 0.7247, 0, 0.8135], ["In", "2a", 0.4153, 0, 0.3063], ["In", "2a", 0.4157, 0, 0.7079], ["In", "2a", 0.7068, 0, 0.2031]], "relaxed_in": "r²SCAN", "starting_structure": "a calculated one from the Open Quantum Materials Database"}, "values": {"plasma_frequency_eV": 4.22, "rms_fermi_velocity_1e5_m_per_s": 5.52, "resistivity_times_mean_free_path_1e-16_ohm_m2": 16.7, "lowest_plasma_frequency_eV": 2.26, "highest_plasma_frequency_eV": 4.99, "resistivity_times_mean_free_path_along_best_axis_1e-16_ohm_m2": 11.5, "resistivity_times_mean_free_path_along_worst_axis_1e-16_ohm_m2": 45.0}, "ground_state": {"method": "r²SCAN", "program": "dft", "energy_above_hull_meV_per_atom": 39, "magnetic_order": "none"}, "notes_on_the_results": {"notes": ["The plasma frequency is 4.99 eV at 2° from c, 4.85 along b and 2.26 at 2° from the normal to the bc plane, with a root mean square of 4.22. On their own k-mesh, these sums have 0.48 states per eV and atom at the Fermi level.", "The resistivity times λ is 11.5 × 10⁻¹⁶ Ω m² along b, 14.1 along c and 45.0 normal to the bc plane, with a harmonic mean of 16.7."]}, "run_times": {"this_property": ["r²SCAN single point with band energies, 5 runs (8 atoms, 288 k-points): from 9 s (bands at 124 k-points) to 47 s (bands at 320 k-points) on 16 vCPUs, summing to 2.4 min.", "BoltzTraP2, band interpolation and Boltzmann transport, 3 runs (8 atoms, 6 bands): from 5 s (124 irreducible k-points) to 7 s (896 irreducible k-points) on 4 vCPUs (AMD EPYC), summing to 18 s.", "Together these used 39 vCPU-minutes."]}}